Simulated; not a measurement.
{"formula": "BaPd(IO3)4", "space_group": "P1", "property": "each d shell's own U and V, and the gap and moments with them", "method": {"name": "linear response for U and V, starting from the crystal as relaxed in r²SCAN", "program": "dft", "settings": {"element": "Pd"}, "run_in": "PBEsol+U+V", "as_run": ["The DFT code calculated U and V by linear response in PBEsol, without spin and with no atom moved, and repeated that until they were self-consistent."], "by_quantity": ["band gap: PBEsol with its own U and V"], "in_general": "U, the repulsion within a d shell, and V, that with the ligands' p shells, come from their occupations' response to shifted levels, self-consistently in PBEsol, on the ground state's structure and magnetic order. A U belongs to its functional and orbitals, here the 2+ ions'. Gaps missed measured ones by 0.7 eV on average. A 3d oxide's valence top can be falsely O p, as in LiCoO₂. The DFT code calculates the states, their responses and each U and V. Our own scripts take means, gaps and orbitals' shares from its outputs, and the middle of any V that it gives only as a range.", "caveats": ["U and V are calculated, but the orbitals on which they act were chosen here partly for giving gaps nearer to some measured ones, perhaps including this crystal's."]}, "notes": ["The DFT code calculated U and V by linear response in PBEsol, without spin and with no atom moved, and repeated that until they were self-consistent."], "structure": {"cell": {"a": 5.835, "b": 7.374, "c": 8.109, "alpha": 105.35, "beta": 94.36, "gamma": 112.66}, "sites": [["Ba", "1a", 0.0008, 0.0003, 0.0003], ["Pd", "1a", 0.2191, 0.9977, 0.4747], ["I", "1a", 0.3011, 0.6928, 0.6898], ["I", "1a", 0.3075, 0.6432, 0.1739], ["I", "1a", 0.6111, 0.3441, 0.848], ["I", "1a", 0.6823, 0.308, 0.3425], ["O", "1a", 0.0326, 0.3955, 0.0943], ["O", "1a", 0.0801, 0.7809, 0.5928], ["O", "1a", 0.111, 0.7894, 0.2356], ["O", "1a", 0.1692, 0.697, 0.8862], ["O", "1a", 0.2919, 0.2109, 0.7066], ["O", "1a", 0.3401, 0.2131, 0.3528], ["O", "1a", 0.424, 0.6436, 0.3865], ["O", "1a", 0.483, 0.3109, 0.0417], ["O", "1a", 0.5765, 0.9396, 0.774], ["O", "1a", 0.6306, 0.6018, 0.8781], ["O", "1a", 0.688, 0.0639, 0.2283], ["O", "1a", 0.8121, 0.3393, 0.5637]], "relaxed_in": "r²SCAN", "starting_structure": "a measured one from the Crystallography Open Database"}, "values": {"mean_U_by_linear_response_in_eV": 7.86, "mean_V_to_the_ligands_by_linear_response_in_eV": 1.44, "band_gap_by_PBEsol+U+V_in_eV": 3.44, "largest_moment_of_an_atom_by_PBEsol+U+V_in_μB": 0, "d_share_of_the_valence-band_top_by_PBEsol+U+V_in_%": 5}, "notes_on_the_results": {"notes": ["U: Pd 7.86 eV. V: Pd–O 1.45 eV at 2.00 Å and 1.39 to 1.45 eV at 2.02 Å.", "Raising the d levels of one Pd atom drives electrons out of its shell at 0.129 per eV with the potential held, and at 0.0679 once the other electrons have responded. U is roughly the difference of those two rates' reciprocals.", "Occupations of the natural d orbitals, out of 1: Pd, 8.61 electrons, 0.99 × 3, 0.96, 0.38 of each spin.", "Band gap: U and V give 3.44 eV, the same U alone gives 3.35 eV, and plain PBEsol gives 1.92 eV.", "Within 0.3 eV of the k-mesh's band edges, the valence band is 84% O p, 5% Pd d and 4% I p, and the conduction band 48% I p, 30% O p and 8% Pd d. Here d is counted on the 2+ ions' orbitals. So large a U sinks the filled d levels too far: the top came out mostly O p even in oxides whose real top is a 3d shell's, such as LiCoO₂, so this can't show whether the real top is d or p."]}, "run_times": {"this_calculation": ["PBEsol+U+V self-consistent Hubbard parameters by DFPT with ground states and bands (18 atoms, 2×2×2 k-mesh, 8-point q-mesh): 24 min on 16 vCPUs (Intel Xeon)."]}}